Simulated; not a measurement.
{"formula": "Nd2Tc2O7", "space_group": "Fd-3m", "property": "magnetic ordering temperature, exchange couplings and magnons", "method": {"name": "r²SCAN linear response, with a classical Monte Carlo", "program": "Our DFT code and UppASD 6.0.2"}, "notes": ["These values belong to the calculated collinear order, which may well not be the real one, and another order would have others.", "The spins are turned slightly, with all the electrons free to relax, and the energy is mapped on E = −Σ J e·e over pairs of unit vectors, so a positive J favours parallel spins.", "The model leaves out anisotropy, which can hold a collinear order against a small gain.", "The Curie–Weiss temperature is much rougher than an ordering temperature, and can have the wrong sign where couplings compete.", "A coupling's neighbours are the number of such pairs that an atom of its first site has, on average.", "With the same couplings, quantum spins S would have mean-field and Curie–Weiss temperatures (S + 1)/S times as large as these classical ones.", "An element's sites are numbered as they come in the structure.", "The remaining notes are on the crystal's structure and ground state.", "Nd is calculated as trivalent, with its 4f electrons held in the core, so their moment and levels are left out. Its PAW file is pslibrary's, regenerated with an added f projector that was set by agreement with VASP.", "r²SCAN can choose the wrong magnetic order, or give one to a crystal that really has none."], "caution": "Some of these results are doubtful; see the notes after them.", "values": {"neel_temperature_without_4f_moments_K": null, "mean_field_temperature_without_4f_moments_K": null, "curie_weiss_temperature_without_4f_moments_K": -273, "model_keeps_the_order": false, "magnon_bandwidth_meV": null, "mean_spins_with_what_they_induce_μB": {"Tc": 2.82}, "chief_couplings": [{"pair": "Tc–Tc", "distance_Å": 3.69, "neighbours": 2, "spins": "opposed", "J_meV": -17.6}, {"pair": "Tc–Tc", "distance_Å": 3.69, "neighbours": 4, "spins": "half opposed", "J_meV": -7.0}, {"pair": "Tc–Tc", "distance_Å": 6.4, "neighbours": 12, "spins": "33% opposed", "J_meV": {"from": -0.6, "to": -0.2}}, {"pair": "Tc–Tc", "distance_Å": 7.39, "neighbours": 6, "spins": "67% opposed", "J_meV": -0.7}, {"pair": "Tc–Tc", "distance_Å": 7.39, "neighbours": 4, "spins": "opposed", "J_meV": 0.5}, {"pair": "Tc–Tc", "distance_Å": 7.39, "neighbours": 2, "spins": "parallel", "J_meV": 0.0}]}, "structure": {"origin_choice": 2, "cell": {"a": 10.449}, "sites": [["Nd", "16c", 0, 0, 0], ["Tc", "16d", 0.5, 0.5, 0.5], ["O", "8a", 0.125, 0.125, 0.125], ["O", "48f", 0.42, 0.125, 0.125]], "relaxed_in": "r²SCAN", "starting_structure": "a calculated one from the Materials Project"}, "ground_state": {"method": "r²SCAN", "program": "our DFT code", "energy_above_hull_meV_per_atom": 0, "magnetic_order_without_4f_moments": "antiferromagnetic"}, "notes_on_the_results": {"notes": ["In this calculation it is an insulator. The moment on O2 (0.14 μB) counts as induced, and not as a spin. Induced moments are by Hirshfeld's partitioning. The 4f spins of Nd are left out, since those electrons are held in the core. So these results are for the other spins alone. In the real crystal the 4f spins couple to those, which can change the order, its temperature and its magnons, most where the other spins' own couplings are weak.", "All of one atom's couplings add up to: Tc +38.0 meV. In such a sum each counts as positive where it favours this order. The model fades them out between 7 and 14 Å, and each sum is of the faded ones, though the chief couplings are given whole. Pairs that the crystal's symmetry relates have different couplings in this order, which no Heisenberg model on a rigid lattice would give. The couplings are therefore averaged for all but the magnons, and then add up to: Tc +20.7 meV. In the model, parallel spins lie 46 meV per spin above this order, with the structure held.", "Cooled in UppASD, the model ends in another collinear order, 1.2 meV per spin below this order. That gain is 10.7% of the cooled state's energy. In that state the Tc–Tc pairs at 3.69 Å that are parallel in this order have a mean cosine of −0.50, and the Tc–Tc pairs at 3.69 Å that are opposed in this order have a mean cosine of −0.25.", "In a classical Monte Carlo (UppASD) the cooled state orders at 12 K, against 90 K in mean field. Since that state isn't the collinear order that was calculated, neither of its temperatures is given as a value. Couplings from small turns may not hold so far from the calculated order, so they suggest only that turning some spins would lower it. In one direction its order has next to no stiffness, since its layers or chains are hardly coupled or since couplings cancel, and a lone layer or chain of such spins never quite orders. So the Monte Carlo's figure is only an estimate: the temperature at which the order spreads across the finite sample that was simulated, or across one of its layers. Whether and where the real crystal orders would depend on its anisotropy and on quantum fluctuations, which are left out.", "The response is on a k-mesh of 32 points, with a smearing of 0.05 eV.", "The remaining notes are on the crystal's structure and ground state.", "In its magnetic order, a distortion shifts atoms by up to 0.03 Å, which is averaged out in the structure that is given.", "Without a U, the gap in r²SCAN of a compound with moments on an open d shell can be several times too narrow."]}, "run_times": {"this_property": ["Our DFT code, r²SCAN single point (44 atoms, 36 k-points, spin-polarised, light settings): 16 s on 16 vCPUs (AMD EPYC).", "Our DFT code, r²SCAN single point with exchange couplings (44 atoms, 32 k-points, spin-polarised): 14 min on 16 vCPUs (Intel Xeon).", "UppASD, classical Heisenberg Monte Carlo temperature scan with the model's ground state and spin waves (8 spins and 648 couplings per cell, supercells of some thousands of spins): 7.7 min on 2 vCPUs (AMD EPYC).", "Together these used 4.1 vCPU-hours."]}}